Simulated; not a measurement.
{"step": "Hf(NH)Br* → HfNBr* + H*", "face": "HfN(100)", "about": "Part of a network of reactions for the thermal atomic layer deposition of HfN on itself. The slab was cut from the crystal at rev-vdW-DF2's lattice (a = 4.529 Å), and is 6.9 Å thick, with its lowest 50% of atoms held and Hf and N outermost. In rev-vdW-DF2 it had the lowest surface energy of 6 endings with the film's own formula, of 6 low-index faces that aren't polar, each in its smallest cell. In rev-vdW-DF2's tests of this slab with Cl, CO and an adatom, a finer k-mesh than the energies' moved an energy of adsorption by up to 0.02 eV (1.1%), a wider cell (where the site was the same) by 0.01 eV (0.6%), and more held layers by 0.07 eV (3.0%), where the percentages are of those energies' mean size. Its low work function can bring the program's warning of density in the vacuum, but 7.5 Å more vacuum moved the energies of NH₃, NH₂ and Br by at most 0.001 eV (0.1% of their binding). Vibrations are taken on a rigid slab, so by the reduced mass the stretch of a bond to one of its N, other than H's, can be a quarter or more too low.", "method": "Plane-wave PAW DFT in our DFT code. rev-vdW-DF2 made the structures and vibrations, from starts that learned potentials proposed, and r²SCAN+rVV10, optB88-vdW and RPBE are single points on those structures. optB88-vdW is close kin to rev-vdW-DF2, so their agreement shows little, and RPBE has no dispersion, so it binds large fragments too weakly. A star marks what is adsorbed. Each fragment is alone in its cell on a clean face, where a film that grows is crowded and rough. Energies are electronic, with no zero-point energy unless they say so. The slab is Hf40N40, with its lowest 40 atoms held, in a cell of 1.03 nm² by 22.5 Å, with a dipole correction. Its k-mesh is 2×2 shifted for structures and 3×3 for energies, which are extrapolated from a Gaussian smearing of 0.2 eV. Each energy had a search for lower electronic states. rev-vdW-DF2's also tested for a magnet, and the other methods have spin only where it found one. Wavenumbers are with the slab held still, so by the reduced mass the stretch of a bond to one of its atoms is too low, by up to about half where that atom is much the lighter. Reactants and products are each at their lowest found, and apart, from runs that aren't among those timed here. Atoms count as bonded within 1.22 times the sum of their covalent radii plus 0.1 Å, and hollows of different stacking aren't told apart.", "search": "The learned potential PET-MAD began 18 scans and 40 guesses with the bonds half made, and refined the lowest, which it also tried at 24 other places. Another learned potential climbed from 32 copies of the lowest tops. DFT tried 1 of the lowest paths, and a lower one may exist. Moves between sites and conformers are taken to be faster than the step. One calculator jumped between all these structures, which is the likely cause of any warning on its trajectory's energy.", "known_errors": ["Against 15 barriers of small molecules on Ru, Rh, Ir and NiAl, derived from measurements (three are those of functionals that match molecular beams, one of them RPBE), the mean absolute error was 0.41 eV (46% of the mean size) in rev-vdW-DF2, 0.50 (55%) in r²SCAN+rVV10, 0.35 (39%) in optB88-vdW and 0.16 (18%) in RPBE. On average rev-vdW-DF2 put the 7 from the gas 0.56 eV (77%) too low, the 5 splittings on the surface 0.29 eV (31%) too low and the 3 recombinations 0.28 eV (22%) too high. In rev-vdW-DF2, 29 differences between them of over 0.2 eV (0.87 on average) were 58% off, and 86% had the right sign. So rev-vdW-DF2 missed our pass mark (0.2 eV and 25%, with differences under 50% off and 85% right in sign). RPBE met it. Trends between faces are barely tested. No measured case had a halogen, a precursor or a large ligand, or was on Mo or a silicide.", "In all 26 whole reactions that were checked against tabulated enthalpies (of metal halides, carbonyls and RuO₄), all four methods put the way from the gaseous precursor to the film too far uphill, by a mean 1.6 to 1.9 eV a molecule (47% to 57% of the mean size). Their spread doesn't show this error, and how it's shared among the steps is unknown.", "A random 162 steps were searched again on PET-MAD alone, about three times as hard and from another seed. In rev-vdW-DF2 its top was over 0.1 eV lower (about 14% of a typical barrier) in 24, and that much higher in 11. Only 10 of the lower ones were converged saddles that lead to the products, and those were at most 0.5 eV lower.", "As a test of the program alone, VASP made r²SCAN+rVV10 single points on the same structures for 1099 steps of smaller fragments without spin. Its barriers differed from our DFT code's by a mean 0.004 eV (0.6% of their mean size), and by at most 0.03."], "outcome": "The top is a saddle that was converged on DFT's forces, with a negative curvature along its mode. DFT relaxations from its two sides gave the structures before and after it. Those could stop at 0.05 eV/Å, so either may be a shelf and no true minimum.", "top_above_the_reactants_eV": {"rev-vdW-DF2": 1.11, "r²SCAN+rVV10": 1.13, "optB88-vdW": 1.14, "RPBE": 1.13, "range": "0.03 eV, 3% of their mean size (0.03 eV without RPBE)"}, "reaction_energy_eV": {"rev-vdW-DF2": 0.49, "r²SCAN+rVV10": 0.28, "optB88-vdW": 0.34, "RPBE": 0.36, "range": "0.21 eV, 57% of their mean size (0.21 eV without RPBE)", "signs": "agree"}, "rates": {"about": "By transition-state theory, at kT/h over the highest in free energy of the top and the two sides, with no tunnelling, diffusion or count of equivalent paths. Where two fragments meet, a constant is per site, and is to be multiplied by both coverages. The adsorbate's atoms vibrate harmonically on a rigid slab, with imaginary modes and those under 50 cm⁻¹ raised to that, which understates the entropy of what is loosely bound.", "°C": [200, 300, 400], "forward": {"rev-vdW-DF2_zero_point_change_to_the_top_eV": -0.12, "rev-vdW-DF2_prefactor_over_the_top_at_300_°C_per_s": "4.6e+12", "log10_rate_constant_per_s": {"rev-vdW-DF2": [2.0, 3.9, 5.2], "r²SCAN+rVV10": [1.9, 3.8, 5.1], "optB88-vdW": [1.7, 3.6, 5.0], "RPBE": [1.8, 3.7, 5.1], "range": [0.3, 0.3, 0.2], "range_without_RPBE": [0.3, 0.3, 0.2]}}, "backward": {"rev-vdW-DF2_zero_point_change_to_the_top_eV": -0.01, "rev-vdW-DF2_prefactor_over_the_top_at_300_°C_per_s": "5.4e+12", "log10_rate_constant_per_s": {"rev-vdW-DF2": [6.1, 7.3, 8.1], "r²SCAN+rVV10": [3.7, 5.3, 6.4], "optB88-vdW": [4.3, 5.8, 6.8], "RPBE": [4.5, 6.0, 7.0], "range": [2.4, 2.0, 1.7], "range_without_RPBE": [2.4, 2.0, 1.7]}}}, "in_rev-vdW-DF2": {"apart": {"Hf(NH)Br*": "Hf to 4 Hf and 1 N; Br to 1 Hf; N to 1 Hf", "HfNBr*": "Hf to 4 Hf and 1 N; Br to 1 Hf; N to 1 Hf", "H*": "H to 1 Hf"}, "along_the_path": {"before": {"eV_against_the_top_on_the_structures_mesh": -1.11, "parting_N3–H4_Å": 1.02, "bonded": "Hf to 4 Hf and 1 N; Br to 1 Hf; N to 1 Hf"}, "top": {"eV_against_the_top_on_the_structures_mesh": 0.0, "parting_N3–H4_Å": 1.48, "bonded": "Hf to 4 Hf and 1 N; Br to 1 Hf; N to 1 Hf"}, "after": {"eV_against_the_top_on_the_structures_mesh": -1.28, "parting_N3–H4_Å": 2.86, "bonded": "Hf to 4 Hf and 1 N; Br to 1 Hf; N to 1 Hf; H to 1 Hf"}}, "at_the_top": {"bonds_to_the_slab_Å": {"Hf1–N(s)": [2.1], "Hf1–Hf(s)": [3.05, 3.12, 3.19, 3.21], "Br2–Hf(s)": [2.88], "N3–Hf(s)": [2.07]}, "own_bonds_Å": {"Hf1–Br2": 2.71, "Hf1–N3": 1.93, "Hf1–H4": 1.9}, "bader_charge_e": -0.78, "bader_charges_e": {"Hf1": 1.43, "Br2": -0.71, "N3": -1.32, "H4": -0.18}, "work_function_eV": {"clean": 2.87, "with_it": 3.65}, "d_band_centre_of_the_bonded_atoms_when_clean_eV": 1.44, "largest_move_of_a_slab_atom_Å": 0.3, "wavenumbers_cm-1": "1251i 41 73 80 100 145 188 205 518 711 753 1591", "structure_Å": "Hf1 0.00 0.00 2.08; Br2 1.29 2.27 2.80; N3 -1.03 -1.63 2.16; H4 -1.85 -0.41 1.95; Hf(s) 1.11 2.09 -0.07; Hf(s) 2.13 -1.07 -0.08; Hf(s) -2.05 1.03 -0.05; Hf(s) -1.01 -2.13 0.15; N(s) 0.05 -0.01 -0.02"}}, "run_times": ["a search for a fragment's poses with the learned potential PET-MAD (84 atoms): 349 s on 16 vCPUs (Intel Xeon).", "a search for a step's saddles with the learned potential PET-MAD (84 atoms): 330 s on 16 vCPUs (AMD EPYC).", "rev-vdW-DF2 search for a saddle and its ends in our DFT code, with the learned potential PET-MAD choosing the steps (84 atoms): 787 s on 16 vCPUs (AMD EPYC).", "rev-vdW-DF2 relaxation of a slab in our DFT code (80 atoms): 41 s on 16 vCPUs (AMD EPYC).", "rev-vdW-DF2 single point on a slab in our DFT code, with a search for lower electronic states, 3 runs (80 to 84 atoms): 29 to 628 s each on 16 vCPUs (AMD EPYC, Intel Xeon).", "r²SCAN+rVV10 single point on a slab in our DFT code, with a search for lower electronic states, 2 runs (80 to 84 atoms): 214 to 399 s each on 16 vCPUs (AMD EPYC, Intel Xeon).", "optB88-vdW single point on a slab in our DFT code, with a search for lower electronic states, 2 runs (80 to 84 atoms): 63 to 164 s each on 16 vCPUs (AMD EPYC, Intel Xeon).", "RPBE single point on a slab in our DFT code, with a search for lower electronic states, 2 runs (80 to 84 atoms): 51 to 102 s each on 16 vCPUs (AMD EPYC, Intel Xeon).", "searches for saddles and their ends with a learned potential, and not DFT (84 atoms): 15 s on one shared H100.", "rev-vdW-DF2 force constants of an adsorbate by finite differences in our DFT code (84 atoms): 495 s on 16 vCPUs (AMD EPYC)."]}